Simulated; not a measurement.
{"formula": "InSiSe3", "space_group": "P-31m", "property": "effective masses", "method": {"name": "r²SCAN+rVV10 without spin–orbit coupling or phonons, as the bare bands' conductivity masses, averaged over each edge's carriers at 300 K", "program": "The DFT code and BoltzTraP2 26.3.1", "known_error": "In our tests against HSE06 with spin–orbit coupling, r²SCAN's mean masses were 8% off for the electrons of 12 semiconductors and 13% off for the holes of nine, which were mostly too light."}, "notes": ["A carrier's mass is the harmonic mean over directions.", "The distance to the next band is the least at one k-point, among the states within 0.1 eV of the edge.", "Coordinates of k are in the reciprocal axes of the conventional cell.", "The remaining notes are on the crystal's structure and ground state.", "The gap in r²SCAN+rVV10 is typically 20 to 30% too narrow, by our tests."], "values": {"electron_mass_mₑ": 0.16, "electron_masses_by_direction_mₑ": {"in the ab plane": 0.15, "along c": 0.19}, "electron_density_of_states_mass_mₑ": 0.15, "effective_density_of_conduction_states_at_300_K_per_cm3": 1.5e+18, "conduction_bottom_at": "Γ", "distance_to_the_next_conduction_band_eV": 0.58, "hole_mass_mₑ": 0.9, "hole_masses_by_direction_mₑ": {"in the ab plane": 1.6, "along c": 0.48}, "hole_density_of_states_mass_mₑ": 3.7, "effective_density_of_valence_states_at_300_K_per_cm3": 1.8e+20, "valence_top_at": "near k = (0.38, 0.22, 0.15)", "distance_to_the_next_valence_band_eV": 0.0}, "structure": {"cell": {"a": 6.519, "c": 6.788}, "sites": [["In", "2c", "1/3", "2/3", 0], ["Si", "2e", 0, 0, 0.1677], ["Se", "6k", 0.3361, 0, 0.2608]], "relaxed_in": "r²SCAN+rVV10", "starting_structure": "a calculated one, made by putting other elements into a structure from the Materials Project or the Crystallography Open Database and relaxing it with the learned potential PET-OMat"}, "ground_state": {"method": "r²SCAN+rVV10", "program": "dft", "energy_above_hull_meV_per_atom": 0, "magnetic_order": "none"}, "run_times": {"this_property": ["r²SCAN+rVV10 single point with band energies, 2 runs (10 atoms, 4×4×4 k-mesh): 8 s (bands at 1 k-point) and 14 s (bands at 40 k-points) on 4 vCPUs (AMD EPYC).", "r²SCAN+rVV10 single point with band energies, 5 runs (10 atoms, 4×4×4 k-mesh): from 9 s (bands at 185 k-points) to 19 s (bands at 320 k-points) on 16 vCPUs, summing to 74 s.", "BoltzTraP2, band interpolation and Boltzmann transport (10 atoms, 3 bands, 672 irreducible k-points): 28 s on 4 vCPUs (AMD EPYC).", "Together these used 23 vCPU-minutes."]}}